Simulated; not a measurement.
{"formula": "Zr3Co2AuAl3", "space_group": "P-62m", "property": "altermagnetism and spin splitting", "method": {"name": "r²SCAN", "program": "dft", "known_error": "Its classing of a given order agreed with a second analysis for all 137 antiferromagnets in our tests, and r²SCAN overstated the largest splitting by 40% in the one metal that we set against photoemission (Yang et al., arXiv:2405.12575)."}, "notes": ["The remaining notes are on the crystal's structure and ground state.", "r²SCAN puts the magnetic metals Cr, Fe and Co too low in energy beside many of their compounds, so one that has been made can seem unstable, most of all where that element is among its competing phases.", "r²SCAN can give a metal moments that are too large, or that the real one lacks, and can choose the wrong order."], "caution": "Some of these results are doubtful; see the notes after them.", "structure": {"cell": {"a": 7.174, "c": 3.401}, "sites": [["Zr", "3f", 0.4048, 0, 0], ["Co", "2d", "1/3", "2/3", 0.5], ["Au", "1a", 0, 0, 0], ["Al", "3g", 0.7259, 0, 0.5]], "relaxed_in": "r²SCAN", "starting_structure": "a calculated one from the Open Quantum Materials Database"}, "values": {"is_altermagnet": true, "largest_spin_moment_within_a_sphere_μB": 1.27, "wave_type": "i", "mean_splitting_in_the_top_1_eV_of_filled_states_eV": 0.013, "mean_splitting_in_the_bottom_1_eV_of_empty_states_eV": 0.013, "largest_splitting_in_those_filled_states_eV": 0.144, "largest_spin_polarisation_of_a_current_percent": 0, "is_clearly_below_other_sorts_of_order": null, "best_other_order_less_best_altermagnet_meV_per_magnetic_atom": 28}, "ground_state": {"method": "r²SCAN", "program": "dft", "energy_above_hull_meV_per_atom": 25, "magnetic_order": "antiferromagnetic"}, "notes_on_the_results": {"notes": ["Those differ slightly, which adds to the error of any difference between the runs, and can by itself fail a check.", "In the calculated order, spins are parallel out to 3.40 Å, and opposed in all of the Co–Co pairs at 4.14 Å and in all at 5.36 Å. The real crystal's pattern can be another.", "It is an altermagnet, of i-wave type. No translation or inversion takes one spin's atoms to the other's, but a twofold rotation does. So the two spins' bands are split, with a sign that changes across six surfaces through Γ. Of the orders that were searched, the best that isn't an altermagnet lies 28 meV per Co higher. That compares the best order of each sort on the structure and k-points of the search's rougher runs, and so leaves out what each gains by relaxing. An order that alternates from cell to cell is no altermagnet. For each of the 3 distinct ways to double the cell, the one that is most like this order was also run, with no atom moved from this order's own relaxed structure. The lowest of those, which alternates across the (100) planes, lies 30 meV per Co higher. The energy that is given for the best other order counts the lowest of the doubled cells too.", "The splittings leave out spin–orbit coupling, and are between each band and the same band of the other spin at its k-point. A mean splitting is over a mesh of 1,009 k-points that is skewed to keep off the planes where symmetry allows no splitting. The largest splitting found in the top 1 eV of the filled states is 0.14 eV, between −0.77 and −0.63 eV from the Fermi level, at a point near k = (0.23, 0.12, 0.25). Bands are paired in order of energy, which understates a splitting where they cross. By its symmetry, a current is unpolarised in every direction. Here k is in the reciprocal axes of the conventional cell."]}, "run_times": {"this_property": ["r²SCAN single point with band energies (9 atoms, 735 k-points, bands at 504 k-points, spin-polarised): 39 s on 16 vCPUs (AMD EPYC).", "r²SCAN single point (9 atoms, 432 k-points, spin-polarised): 33 s on 4 vCPUs (AMD EPYC).", "r²SCAN single point, 4 runs (18 atoms, spin-polarised): from 23 s to 57 s (both of those: 216 k-points) on 16 vCPUs (AMD EPYC), summing to 2.5 min.", "r²SCAN single point (18 atoms, 6×6×6 k-mesh, spin-polarised): 2.4 min on 16 vCPUs (AMD EPYC).", "Together these used 91 vCPU-minutes."]}}